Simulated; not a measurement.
{"series": "Permittivity and gap: anatase TiO₂ with n times 1 Zn for Ti and 2 Ta for Ti, in the lowest arrangement found, stress-free", "what_changes": "the share", "about": "These values are gathered from the members' own records, and the series may have further members that aren't given here. A pair of members is compared in the methods that have both. The methods disagree on it if two put it in opposite orders, each by more than any stated margin, and it's otherwise too close to tell if one is within that margin. Signs are counted likewise. A percentage is null where the mean size is within the margin. Agreement between methods doesn't show that they're right.", "quantities": [{"quantity": "1000 over the mean static permittivity", "methods_and_checks": [{"for": ["n = 0"], "about": "DFT in VASP at 0 K, in small ordered cells, from structures that the learned potential PET-MAD proposed. Each functional has its own relaxations. A ferroelectric cell's permittivity is that of one frozen domain. So a dopant or strain that makes it more polar can lower it here, and yet raise it at room temperature, by bringing the Curie point nearer. No such permittivity has a check against measurements. Of the checks against measurements that bear on such cells, r²SCAN+rVV10 passed 1 and missed 2, as the members' records say."}, {"for": ["n = 1 in 16 formula units, Ti₁₃ZnTa₂O₃₂", "n = 1 in 8 formula units, Ti₅ZnTa₂O₁₆", "n = 2 in 12 formula units, Ti₆Zn₂Ta₄O₂₄", "n = 4 in 12 formula units, Zn₄Ta₈O₂₄"], "about": "DFT in VASP at 0 K, in small ordered cells, from structures that the learned potential PET-MAD proposed. Each functional has its own relaxations. A ferroelectric cell's permittivity is that of one frozen domain. So a dopant or strain that makes it more polar can lower it here, and yet raise it at room temperature, by bringing the Curie point nearer. No such permittivity has a check against measurements. Of the checks against measurements that bear on such cells, r²SCAN+rVV10 passed 1 and missed 3, as the members' records say. It missed the check of changes with doping and alloying. A doped cell is one arrangement in one shape of cell, either of which can decide the sign of a change."}], "members": [{"member": "n = 0", "r²SCAN+rVV10": 21.0, "PBEsol": 19.3, "LDA": 22.4}, {"member": "n = 1 in 16 formula units, Ti₁₃ZnTa₂O₃₂", "note": "As the cell repeats, its added Zn and Ta atoms form endless sheets of sites under 4 Å apart.", "r²SCAN+rVV10": 22.0, "PBEsol": 19.7, "LDA": 24.2}, {"member": "n = 1 in 8 formula units, Ti₅ZnTa₂O₁₆", "note": "As the cell repeats, its added Ta and Zn atoms form endless sheets of sites under 4 Å apart. By formal charges, its ions' shifts give a polarisation in µC/cm² of 2.1 in r²SCAN+rVV10, 2.2 in PBEsol and 2.1 in the LDA. Its own record lists a doubt.", "r²SCAN+rVV10": 18.6, "PBEsol": 14.8, "LDA": 22.8}, {"member": "n = 2 in 12 formula units, Ti₆Zn₂Ta₄O₂₄", "note": "As the cell repeats, its added Zn and Ta atoms form endless sheets of sites under 4 Å apart.", "r²SCAN+rVV10": 29.7, "PBEsol": 28.2, "LDA": 32.4}, {"member": "n = 4 in 12 formula units, Zn₄Ta₈O₂₄", "note": "As the cell repeats, its added Ta and Zn atoms form an endless network of sites under 4 Å apart.", "r²SCAN+rVV10": 48.1, "PBEsol": 46.2, "LDA": 50.3}], "agreement": {"margin": 0.5, "all methods": {"on_each_member's_sign": {"agree": 5, "disagree": 0}, "on_each_pair's_order": {"agree": 8, "disagree": 0, "too_close_to_tell": 2}}, "PBEsol against r²SCAN+rVV10": {"on_each_member's_sign": {"agree": 5, "disagree": 0}, "on_each_pair's_order": {"agree": 9, "disagree": 0, "too_close_to_tell": 1}, "mean_difference": -2.24, "mean_absolute_difference_as_percent_of_the_mean_size": 8.0, "mean_absolute_difference_in_changes_between_members_as_percent_of_their_mean_size": 7.7}, "LDA against r²SCAN+rVV10": {"on_each_member's_sign": {"agree": 5, "disagree": 0}, "on_each_pair's_order": {"agree": 9, "disagree": 0, "too_close_to_tell": 1}, "mean_difference": 2.54, "mean_absolute_difference_as_percent_of_the_mean_size": 9.1, "mean_absolute_difference_in_changes_between_members_as_percent_of_their_mean_size": 9.0}}}, {"quantity": "the permittivity between fields of ±1 MV/cm along the most polarisable axis", "methods_and_checks": [{"for": ["n = 0"], "about": "DFT in VASP at 0 K, in small ordered cells, from structures that the learned potential PET-MAD proposed. Each functional has its own relaxations. Of the checks against measurements that bear on such cells, r²SCAN+rVV10 passed none and missed 1, as the members' records say."}, {"for": ["n = 1 in 16 formula units, Ti₁₃ZnTa₂O₃₂", "n = 1 in 8 formula units, Ti₅ZnTa₂O₁₆", "n = 2 in 12 formula units, Ti₆Zn₂Ta₄O₂₄", "n = 4 in 12 formula units, Zn₄Ta₈O₂₄"], "about": "DFT in VASP at 0 K, in small ordered cells, from structures that the learned potential PET-MAD proposed. Each functional has its own relaxations. Of the checks against measurements that bear on such cells, r²SCAN+rVV10 passed none and missed 1, as the members' records say. A doped cell is one arrangement in one shape of cell, either of which can decide the sign of a change."}], "members": [{"member": "n = 0", "r²SCAN+rVV10": 57.3, "PBEsol": 62.6, "LDA": 53.1}, {"member": "n = 1 in 16 formula units, Ti₁₃ZnTa₂O₃₂", "note": "As the cell repeats, its added Zn and Ta atoms form endless sheets of sites under 4 Å apart.", "r²SCAN+rVV10": 55.2, "PBEsol": 60.8, "LDA": 49.4}, {"member": "n = 1 in 8 formula units, Ti₅ZnTa₂O₁₆", "note": "As the cell repeats, its added Ta and Zn atoms form endless sheets of sites under 4 Å apart. Its own record lists a doubt.", "r²SCAN+rVV10": 64.4, "PBEsol": 73.7, "LDA": 54.9}, {"member": "n = 2 in 12 formula units, Ti₆Zn₂Ta₄O₂₄", "note": "As the cell repeats, its added Zn and Ta atoms form endless sheets of sites under 4 Å apart.", "r²SCAN+rVV10": 42.0, "PBEsol": 44.4, "LDA": 37.0}, {"member": "n = 4 in 12 formula units, Zn₄Ta₈O₂₄", "note": "As the cell repeats, its added Ta and Zn atoms form an endless network of sites under 4 Å apart.", "r²SCAN+rVV10": 25.4, "PBEsol": 26.7, "LDA": 24.2}], "agreement": {"margin": 1.6, "all methods": {"on_each_member's_sign": {"agree": 5, "disagree": 0}, "on_each_pair's_order": {"agree": 10, "disagree": 0}}, "PBEsol against r²SCAN+rVV10": {"on_each_member's_sign": {"agree": 5, "disagree": 0}, "on_each_pair's_order": {"agree": 10, "disagree": 0}, "mean_difference": 4.78, "mean_absolute_difference_as_percent_of_the_mean_size": 9.8, "mean_absolute_difference_in_changes_between_members_as_percent_of_their_mean_size": 20.6}, "LDA against r²SCAN+rVV10": {"on_each_member's_sign": {"agree": 5, "disagree": 0}, "on_each_pair's_order": {"agree": 10, "disagree": 0}, "mean_difference": -5.14, "mean_absolute_difference_as_percent_of_the_mean_size": 10.5, "mean_absolute_difference_in_changes_between_members_as_percent_of_their_mean_size": 19.5}}}, {"quantity": "the gap, in eV", "methods_and_checks": [{"for": ["n = 0"], "about": "DFT in VASP at 0 K, in small ordered cells, from structures that the learned potential PET-MAD proposed. Each functional has its own relaxations, but for the hybrids and any G₀W₀, which are on the r²SCAN+rVV10 structures. Of the checks against measurements that bear on such cells, HSE06 passed 1 and missed none, as the members' records say."}, {"for": ["n = 1 in 16 formula units, Ti₁₃ZnTa₂O₃₂", "n = 1 in 8 formula units, Ti₅ZnTa₂O₁₆", "n = 2 in 12 formula units, Ti₆Zn₂Ta₄O₂₄", "n = 4 in 12 formula units, Zn₄Ta₈O₂₄"], "about": "DFT in VASP at 0 K, in small ordered cells, from structures that the learned potential PET-MAD proposed. Each functional has its own relaxations, but for the hybrids and any G₀W₀, which are on the r²SCAN+rVV10 structures. Of the checks against measurements that bear on such cells, HSE06 passed 1 and missed none, as the members' records say. A doped cell is one arrangement in one shape of cell, either of which can decide the sign of a change."}], "members": [{"member": "n = 0", "r²SCAN+rVV10": 2.55, "PBEsol": 2.14, "LDA": 2.11, "HSE06": 3.69, "dielectric-dependent hybrid": 3.5, "G₀W₀": 3.91}, {"member": "n = 1 in 16 formula units, Ti₁₃ZnTa₂O₃₂", "note": "As the cell repeats, its added Zn and Ta atoms form endless sheets of sites under 4 Å apart.", "r²SCAN+rVV10": 2.43, "PBEsol": 2.05, "LDA": 1.96, "HSE06": 3.69, "dielectric-dependent hybrid": 3.56}, {"member": "n = 1 in 8 formula units, Ti₅ZnTa₂O₁₆", "note": "As the cell repeats, its added Ta and Zn atoms form endless sheets of sites under 4 Å apart. Its own record lists a doubt.", "r²SCAN+rVV10": 2.48, "PBEsol": 2.09, "LDA": 2.03, "HSE06": 3.64, "dielectric-dependent hybrid": 3.64}, {"member": "n = 2 in 12 formula units, Ti₆Zn₂Ta₄O₂₄", "note": "As the cell repeats, its added Zn and Ta atoms form endless sheets of sites under 4 Å apart.", "r²SCAN+rVV10": 2.97, "PBEsol": 2.57, "LDA": 2.51, "HSE06": 4.24, "dielectric-dependent hybrid": 4.25}, {"member": "n = 4 in 12 formula units, Zn₄Ta₈O₂₄", "note": "As the cell repeats, its added Ta and Zn atoms form an endless network of sites under 4 Å apart.", "r²SCAN+rVV10": 3.26, "PBEsol": 2.85, "LDA": 2.74, "HSE06": 4.41, "dielectric-dependent hybrid": 4.77}], "agreement": {"margin": 0.02, "all methods": {"on_each_member's_sign": {"agree": 5, "disagree": 0}, "on_each_pair's_order": {"agree": 7, "disagree": 3}}, "PBEsol against r²SCAN+rVV10": {"on_each_member's_sign": {"agree": 5, "disagree": 0}, "on_each_pair's_order": {"agree": 10, "disagree": 0}, "mean_difference": -0.398, "mean_absolute_difference_as_percent_of_the_mean_size": 14.5, "mean_absolute_difference_in_changes_between_members_as_percent_of_their_mean_size": 3.7}, "LDA against r²SCAN+rVV10": {"on_each_member's_sign": {"agree": 5, "disagree": 0}, "on_each_pair's_order": {"agree": 10, "disagree": 0}, "mean_difference": -0.468, "mean_absolute_difference_as_percent_of_the_mean_size": 17.1, "mean_absolute_difference_in_changes_between_members_as_percent_of_their_mean_size": 8.4}, "HSE06 against r²SCAN+rVV10": {"on_each_member's_sign": {"agree": 5, "disagree": 0}, "on_each_pair's_order": {"agree": 8, "disagree": 1, "too_close_to_tell": 1}, "mean_difference": 1.2, "mean_absolute_difference_as_percent_of_the_mean_size": 43.7, "mean_absolute_difference_in_changes_between_members_as_percent_of_their_mean_size": 17.2}, "dielectric-dependent hybrid against r²SCAN+rVV10": {"on_each_member's_sign": {"agree": 5, "disagree": 0}, "on_each_pair's_order": {"agree": 8, "disagree": 2}, "mean_difference": 1.21, "mean_absolute_difference_as_percent_of_the_mean_size": 44.0, "mean_absolute_difference_in_changes_between_members_as_percent_of_their_mean_size": 59.1}}}]}